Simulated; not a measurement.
{"film": "amorphous In₂O₃", "defect": "one added H", "series": "Added H atoms in amorphous In₂O₃, from site to site", "method": "Plane-wave PAW DFT in our DFT code, at the one k-point (¼, ¼, ¼) and at the film's own fixed lattice. r²SCAN found the structures, with the middle of a smooth cutoff at 330 eV in the searches and then at 540 eV. HSE06, DD-PBE0 and HISS are single points at those structures, at 510 eV. DD-PBE0 has 1/ε∞ = 0.243 of exact exchange, by the film's calculated ε∞, and HISS is a double range-separated hybrid. An even number of electrons was relaxed without spin, and then tested for a lower magnetic state in r²SCAN, but in the hybrids only at saddles with a narrow gap. \"HSE06, relaxed\" is no single point, but has each structure converged again in HSE06. At each charge DFT relaxed starting structures about the site, and for a full shell that stayed there a learned potential proposed more. The lowest form at the site was taken, which needn't be the lowest in the cell. Where hops were searched, it then settled, step by step, into any lower minimum that it reaches with its electrons kept, either over less than 0.2 eV or, if that minimum is no hop away, by a way no higher than its lowest hop. Values are for the settled form unless they say otherwise. H was searched throughout one sphere, of radius 3.5 Å about an O, so its forms lie at different places. At +1 it's a hydroxyl. At −1 it was searched as H⁻ on metal, and separately as a hydroxyl beside two electrons that metals trap within 4.2 Å of the H, and a level takes the lower of those in each method unless it says otherwise. That second search mostly began by drawing two metals together as the O between them made way. It had no learned potential, hops or settling, so how fast its form arises is unknown, and charge 0 wasn't started from it. A hop moves an O or H by over 1.5 Å to another site, or changes what an H is bonded to. It keeps any trapped electrons at every minimum and saddle on its way, and in r²SCAN has a barrier back of at least 0.15 eV. Its barrier is r²SCAN's highest saddle over the start, with no zero-point energy or correction for images. Where it has several, those within 0.1 eV of that one were tested too, and some lower ones, as where its prefactor is large. Its rate adds the waiting time over any of them that lengthens the wait by a quarter or more in some method. An untested one may still be the slowest. A rate is along that one way, and counts no time in any minimum but the start. A hop's end may fall further. A single hop may be undone, so these aren't the activation energies of diffusion. Climbing-image nudged elastic bands (NEBs) ran towards the likeliest neighbouring minima. A saddle was sought at each hump, and any that converged was relaxed down both sides, until saddles, or NEBs with no hump, joined the two ends, or a few rounds had run. The lowest hops found are given, with each sort of end in turn. Rates are from harmonic transition-state theory with quantum modes and no thermal expansion, times Skodje and Truhlar's tunnelling factor for a parabolic barrier. A prefactor is one saddle's rate divided by exp(−barrier/kT), so it includes the zero-point energy, which the barrier leaves out. Every method's rate has r²SCAN's prefactor, in which any other mode within 15 cm⁻¹ of zero counts as 15. The modes are the whole cell's, at the lower cutoff. Structures and charges are r²SCAN's. In, Ga and Zn count as bonded to O within 2.65, 2.35 and 2.5 Å, and to H within 2.45, 2.2 and 2.25. A bond to O is broken or made if it passes that by 0.15 Å on both sides. Coordinates are in Å from the O, the vacant site, the H or the middle of two H.", "film's_making": "The film is modelled by 7 cubic, periodic and stoichiometric cells of 180 atoms, with no surface and no hydrogen of their own. A learned potential cooled each from a melt, at 30 K/ps from 1,900 to 700 K, at no pressure. Most compositions were cooled more slowly, but those like this one then tend to crystallise. 5 more of this film's cells were dropped for beginning to crystallise. r²SCAN relaxed the cells to zero pressure, though a cube keeps a shear stress of about 1 GPa, and aged them: it put a vacancy (neutral, and +2) or a proton at each O, or a hydride beside each metal atom, relaxed, undid that and relaxed again, and kept any form that was over 0.04 eV lower with no O–O or metal–metal bond. A wider search can still find lower ones. A sputtered or ALD film isn't made so, and its structure may differ.", "known_errors": "At 34 sites r²SCAN's search was repeated with twice the effort and another seed. Of their 50 lowest barriers, 37 stayed within 0.05 eV. The rest moved by a median of 24%, and three several-fold, mostly as the defect began in another form. At the full cutoff and with opposite finite differences, 12 hops' r²SCAN prefactors moved by 0.08 of a decade (root mean square; 20%), but the harmonic approximation itself wasn't tested. Converged again in cells eight times as large, in r²SCAN at the lower cutoff, 61 barriers moved by 0.10 eV (root mean square; 12% of their mean), and most where the defect rearranges the film widely. Nine more had saddles whose filled level lay over r²SCAN's conduction edge or within 0.3 eV of it, and at least four of those ionised. Even with their electrons kept at the defect, the nine fell by 25% on average (17% in HSE06 at those structures), and two by over 75%. At the same structures, 31 r²SCAN barriers differed in VASP by 0.05 eV (root mean square; 6%). Against the RPA at the same structures, 36 barriers of defects with H were on average 12% lower in r²SCAN, and 7 to 8% in HSE06 and DD-PBE0, while HISS's scattered by 12%. For 24 of bare vacancies, the root mean square difference was 5% in HSE06 and DD-PBE0, 10% in r²SCAN and 14% in HISS. ", "lab_check": "We found no measurement of single hops in a film, or of H⁻'s, so only H⁺'s long-range diffusion was tested. For H⁺ in crystalline In₂O₃, HSE06's diffusivity at 450 °C was 6 times the measured one, within our bar of 30 times, but its activation energy was 44% (0.21 eV) too high, which misses our bar of 25%. In amorphous InGaZnO₄, HSE06's diffusivity (a geometric mean of eight cells) was off from four measured ones by a factor of 12 (from the logarithms' root mean square), within the bar of 30, being about 12 times too low at 100 °C and 19 times too high at 400. Its activation energy was 54% (0.44 eV) over the slope through those four, which misses the bar of 25%, and the other methods' were 46 to 68% over. The search was widened after the first comparison, in which HSE06 had a factor of 14 and 61%. The four are from one study, by way of a later paper's figure, of films rich in H whose ratio we took to be 1:1:1, and don't lie on one line: deuterium's slope up to 200 °C is 0.89 eV, and H's from 300 °C is 1.29. In crystalline ZnO, where we set no bar as measured slopes disagree, HSE06's diffusivity at 300 °C was about 85 times two measured ones, which traps may lower. Models of films' anneals and transistors' drift that were built on like calculations have missed their tests against measurements.", "cell": {"atoms": "In72 O108", "side_Å": 13.46, "film's_density_g/cm³": 6.77}, "site": "cell 3, site 153, an O that was chosen at random, apart from its cell's others", "charges": [{"charge": "+1", "start": {"hydrogen_is": "a hydroxyl", "hydrogen": [{"nearest_O_Å": 0.97, "next_O_Å": 1.93, "between_those_O_Å": 2.71, "nearest_O's_metals": "In at 2.23 Å (6 O), In at 2.28 Å (6 O), In at 2.38 Å (6 O), In at 2.58 Å (6 O)", "Bader_charge_e": 0.59}]}, "search": "21 relaxations at neighbouring places, 27 NEBs and 39 saddles", "hops": [{"hop": "the proton moves to another O", "saddles_on_the_way": 1, "H_moves_Å": [1.33], "film's_change": {"furthest_move": "In by 0.50 Å", "bonds_broken": "1 In–O", "bonds_made": "1 In–O"}, "saddle": {"its_unstable_mode_moves_most": "H", "hydrogen": [{"nearest_O_Å": 1.209, "next_O_Å": 1.26, "between_those_O_Å": 2.41, "nearest_O's_metals": "In at 2.18 Å (6 O), In at 2.23 Å (5 O), In at 2.29 Å (6 O)", "Bader_charge_e": 0.6}], "atoms_within_3.5_Å_of_the_moving_H_xyz": "H 0.00 0.00 0.00; O 0.54 -0.65 0.86; O -0.34 0.28 -1.18; In 0.68 -1.84 -1.08; In 1.59 1.42 -1.11; O -2.32 0.12 0.73; O 0.20 2.51 0.40; In -1.03 -0.47 2.44; In -2.41 -1.08 -1.18; O -1.18 -2.67 -0.60; In -1.95 2.20 0.59; O 2.20 -0.55 -2.01; O 2.74 1.33 0.67; In 2.33 -0.37 2.06; In -1.17 1.69 -2.78", "imaginary_wavenumber_cm⁻¹": 1092}, "end": {"hydrogen_is": "a hydroxyl", "hydrogen": [{"nearest_O_Å": 0.983, "next_O_Å": 1.89, "between_those_O_Å": 2.68, "nearest_O's_metals": "In at 2.18 Å (6 O), In at 2.31 Å (6 O), In at 2.42 Å (6 O)", "Bader_charge_e": 0.59}]}, "end_over_the_start_eV": {"r²SCAN": 0.32, "HSE06": 0.35, "DD-PBE0": 0.35, "HISS": 0.4, "HSE06, relaxed": 0.36}, "barrier_eV": {"r²SCAN": 0.54, "HSE06": 0.61, "DD-PBE0": 0.61, "HISS": 0.73, "HSE06, relaxed": 0.61}, "barrier's_range_across_methods": {"eV": 0.19, "percent_of_their_mean": 30}, "zero-point_change_eV": -0.14, "rates": {"100 °C": {"prefactor_THz": 1600.0, "log10_of_the_rate_per_second": {"r²SCAN": 7.9, "HSE06": 6.9, "DD-PBE0": 6.9, "HISS": 5.3, "HSE06, relaxed": 7.0}, "range_in_decades": 2.6, "H's_rate_over_D's": 4.5}, "250 °C": {"prefactor_THz": 420.0, "log10_of_the_rate_per_second": {"r²SCAN": 9.4, "HSE06": 8.7, "DD-PBE0": 8.7, "HISS": 7.6, "HSE06, relaxed": 8.8}, "range_in_decades": 1.8, "H's_rate_over_D's": 3.0}, "400 °C": {"prefactor_THz": 210.0, "log10_of_the_rate_per_second": {"r²SCAN": 10.3, "HSE06": 9.7, "DD-PBE0": 9.7, "HISS": 8.8, "HSE06, relaxed": 9.8}, "range_in_decades": 1.4, "H's_rate_over_D's": 2.4}}}, {"hop": "the proton moves to another O", "saddles_on_the_way": 2, "at_the_highest": "H turns on its O", "H_moves_Å": [3.23], "film's_change": {"furthest_move": "O by 0.27 Å"}, "saddle": {"its_unstable_mode_moves_most": "H", "hydrogen": [{"nearest_O_Å": 0.951, "next_O_Å": 2.45, "between_those_O_Å": 2.74, "nearest_O's_metals": "In at 2.10 Å (6 O), In at 2.13 Å (6 O)", "Bader_charge_e": 0.5}], "atoms_within_3.5_Å_of_the_moving_H_xyz": "H 0.00 0.00 0.00; O 0.18 0.92 -0.14; In 1.30 -1.85 0.24; In -2.04 -1.08 -0.09; O -1.74 0.25 1.70; O 0.48 -1.69 -1.72; O 1.29 -0.69 2.01; O -0.66 -2.48 0.62; In 2.17 1.60 0.14; In -0.68 1.97 -1.75; O 2.69 -0.42 -0.77; O -2.28 0.39 -1.64; In -1.35 2.35 1.63; O 0.80 2.73 1.60; In -0.35 -0.29 3.30; O 0.42 0.92 -3.20", "imaginary_wavenumber_cm⁻¹": 709}, "end": {"hydrogen_is": "a hydroxyl", "hydrogen": [{"nearest_O_Å": 0.976, "next_O_Å": 2.15, "between_those_O_Å": 2.78, "nearest_O's_metals": "In at 2.08 Å (5 O), In at 2.17 Å (6 O), In at 2.36 Å (6 O)", "Bader_charge_e": 0.6}]}, "end_over_the_start_eV": {"r²SCAN": 0.32, "HSE06": 0.34, "DD-PBE0": 0.34, "HISS": 0.38, "HSE06, relaxed": 0.34}, "barrier_eV": {"r²SCAN": 0.97, "HSE06": 0.96, "DD-PBE0": 0.96, "HISS": 0.97, "HSE06, relaxed": 0.96}, "barrier's_range_across_methods": {"eV": 0.02, "percent_of_their_mean": 2}, "zero-point_change_eV": -0.02, "rates": {"100 °C": {"prefactor_THz": 22.0, "log10_of_the_rate_per_second": {"r²SCAN": 0.3, "HSE06": 0.4, "DD-PBE0": 0.4, "HISS": 0.2, "HSE06, relaxed": 0.4}, "range_in_decades": 0.2, "H's_rate_over_D's": 1.7}, "250 °C": {"prefactor_THz": 20.0, "log10_of_the_rate_per_second": {"r²SCAN": 4.0, "HSE06": 4.0, "DD-PBE0": 4.0, "HISS": 3.9, "HSE06, relaxed": 4.1}, "range_in_decades": 0.1, "H's_rate_over_D's": 1.5}, "400 °C": {"prefactor_THz": 19.0, "log10_of_the_rate_per_second": {"r²SCAN": 6.1, "HSE06": 6.1, "DD-PBE0": 6.1, "HISS": 6.0, "HSE06, relaxed": 6.1}, "range_in_decades": 0.1, "H's_rate_over_D's": 1.4}}}, {"hop": "the proton moves to another O", "saddles_on_the_way": 2, "at_the_highest": "a rearrangement on the way", "H_moves_Å": [2.42], "film's_change": {"furthest_move": "In by 0.81 Å", "move_over_0.5_Å": "4 In and 7 O", "bonds_broken": "6 In–O", "bonds_made": "7 In–O"}, "saddle": {"its_unstable_mode_moves_most": "O", "hydrogen": [{"nearest_O_Å": 0.98, "next_O_Å": 1.98, "between_those_O_Å": 2.96, "nearest_O's_metals": "In at 2.18 Å (6 O), In at 2.28 Å (5 O), In at 2.30 Å (6 O)", "Bader_charge_e": 0.59}], "moving_O's_metals": "In at 2.15 Å (6 O), In at 2.19 Å (6 O), In at 2.19 Å (5 O)", "atoms_within_3.5_Å_of_the_moving_O_xyz": "O 0.00 0.00 0.00; In -1.94 0.83 -0.41; In 1.92 0.49 -0.93; In -0.72 -1.35 1.57; H 2.23 0.67 1.43; In 0.35 -2.42 -1.28; O -2.51 -1.09 0.40; In -0.30 1.68 2.24; O -0.99 2.62 0.36; O 1.27 -0.91 -2.42; O 0.57 -2.73 0.78; O 0.05 -0.14 3.04; O 2.89 -0.87 0.37; O 1.94 1.49 1.89; O -1.53 1.58 -2.37; O 1.25 1.97 -2.33; O -2.46 1.20 2.08", "imaginary_wavenumber_cm⁻¹": 88}, "end": {"hydrogen_is": "a hydroxyl", "hydrogen": [{"nearest_O_Å": 0.972, "next_O_Å": 2.16, "between_those_O_Å": 3.11, "nearest_O's_metals": "In at 2.17 Å (6 O), In at 2.25 Å (6 O), In at 2.45 Å (6 O)", "Bader_charge_e": 0.57}]}, "end_over_the_start_eV": {"r²SCAN": 0.8, "HSE06": 0.85, "DD-PBE0": 0.85, "HISS": 0.92, "HSE06, relaxed": 0.84}, "barrier_eV": {"r²SCAN": 1.02, "HSE06": 1.08, "DD-PBE0": 1.09, "HISS": 1.17, "HSE06, relaxed": 1.07}, "barrier's_range_across_methods": {"eV": 0.15, "percent_of_their_mean": 14}, "zero-point_change_eV": -0.03, "other_saddles_that_slow_it": [{"over_r²SCAN's_highest_eV": {"r²SCAN": -0.03, "HSE06": -0.06, "DD-PBE0": -0.06, "HISS": -0.08}, "imaginary_wavenumber_cm⁻¹": 140, "zero-point_change_eV": -0.04, "prefactor_THz": {"100 °C": 190.0, "250 °C": 180.0, "400 °C": 170.0}}], "rates": {"100 °C": {"prefactor_THz": 140.0, "log10_of_the_rate_per_second": {"r²SCAN": 0.2, "HSE06": -0.5, "DD-PBE0": -0.6, "HISS": -1.7, "HSE06, relaxed": -0.3}, "range_in_decades": 1.9, "H's_rate_over_D's": 1.1}, "250 °C": {"prefactor_THz": 140.0, "log10_of_the_rate_per_second": {"r²SCAN": 4.1, "HSE06": 3.6, "DD-PBE0": 3.6, "HISS": 2.8, "HSE06, relaxed": 3.8}, "range_in_decades": 1.4, "H's_rate_over_D's": 1.1}, "400 °C": {"prefactor_THz": 130.0, "log10_of_the_rate_per_second": {"r²SCAN": 6.3, "HSE06": 5.9, "DD-PBE0": 5.9, "HISS": 5.3, "HSE06, relaxed": 6.0}, "range_in_decades": 1.0, "H's_rate_over_D's": 1.1}}, "notes": ["Its rates, and H's over D's (in r²SCAN), count the other saddle given too, while the barrier and the prefactor beside them are those of r²SCAN's highest alone. A height over it is from single points at both saddles, as the search left them, with spin tested only at a narrow gap. Relaxed HSE06 takes HSE06's."]}]}, {"charge": "−1", "start": {"hydrogen_is": "H on metal", "hydrogen": [{"nearest_O_Å": 2.333, "its_metals": "In at 1.75 Å (5 O), In at 2.26 Å (5 O)", "Bader_charge_e": -0.43}]}, "search": "22 relaxations at neighbouring places, 13 NEBs and 21 saddles", "ionising": "It can give electrons to the conduction band, as it becomes a hydroxyl. In r²SCAN the lowest such way found has its top 0.91 eV over the start. That is only an upper bound, and has no rate, since the band lies well over its true edge at this k-point. That way is lower than any hop that was found at this charge, so in r²SCAN it would probably ionise first.", "hops": [{"hop": "H moves among the metals", "saddles_on_the_way": 1, "H_moves_Å": [2.08], "film's_change": {"furthest_move": "O by 1.53 Å", "move_over_0.5_Å": "7 O and 2 In", "bonds_broken": "7 In–O", "bonds_made": "8 In–O"}, "saddle": {"its_unstable_mode_moves_most": "H", "hydrogen": [{"nearest_O_Å": 2.222, "its_metals": "In at 1.86 Å (5 O), In at 2.16 Å (5 O), In at 2.21 Å (6 O)", "Bader_charge_e": -0.44}], "atoms_within_3.5_Å_of_the_moving_H_xyz": "H 0.00 0.00 0.00; In 1.21 0.84 1.14; In -1.35 0.60 -1.57; In 0.70 -2.03 -0.52; O 0.84 -1.25 1.63; O 0.39 1.83 -1.25; O -2.38 0.10 0.19; O 0.21 -0.79 -2.30; In -1.34 -1.02 1.90; O -1.30 -2.42 0.18; O 2.57 -0.74 -0.66; O -0.92 0.98 2.42; In 1.88 0.60 -2.23; O 1.05 3.03 1.11", "imaginary_wavenumber_cm⁻¹": 90}, "end": {"hydrogen_is": "H on metal", "hydrogen": [{"nearest_O_Å": 2.254, "its_metals": "In at 1.78 Å (5 O), In at 2.23 Å (6 O)", "Bader_charge_e": -0.43}]}, "end_over_the_start_eV": {"r²SCAN": 1.33, "HSE06": 1.28, "DD-PBE0": 1.28, "HISS": 1.28, "HSE06, relaxed": 1.27}, "barrier_eV": {"r²SCAN": 1.54, "HSE06": 1.48, "DD-PBE0": 1.49, "HISS": 1.54, "HSE06, relaxed": 1.45}, "barrier's_range_across_methods": {"eV": 0.09, "percent_of_their_mean": 6}, "zero-point_change_eV": 0.01, "rates": {"100 °C": {"prefactor_THz": 7.1, "log10_of_the_rate_per_second": {"HSE06": -7.1, "DD-PBE0": -7.3, "HISS": -7.9, "HSE06, relaxed": -6.7}, "range_in_decades": 1.2, "H's_rate_over_D's": 1.1}, "250 °C": {"prefactor_THz": 7.6, "log10_of_the_rate_per_second": {"HSE06": -1.4, "DD-PBE0": -1.5, "HISS": -1.9, "HSE06, relaxed": -1.1}, "range_in_decades": 0.8, "H's_rate_over_D's": 1.1}, "400 °C": {"prefactor_THz": 7.7, "log10_of_the_rate_per_second": {"HSE06": 1.8, "DD-PBE0": 1.7, "HISS": 1.4, "HSE06, relaxed": 2.0}, "range_in_decades": 0.6, "H's_rate_over_D's": 1.0}}, "notes": ["At the saddle, in r²SCAN, the highest filled level lies over the conduction edge or within 0.3 eV of it, so in a larger cell the band may take its electrons."]}]}], "note_on_the_runs": "A run of rough relaxations has up to four, with the time of all and the steps of the longest.", "run_times": ["rough r²SCAN relaxations of a search, in our DFT code, 12 runs (181 atoms): 83 to 586 s each on 8 vCPUs (AMD EPYC, Intel Xeon).", "rough r²SCAN bands, with their saddles and descents, in our DFT code, 40 runs (181 atoms): 170 to 3,601 s each on 8 vCPUs (AMD EPYC, Intel Xeon).", "r²SCAN saddle search and single point, in our DFT code, 5 runs (181 atoms): 331 to 716 s each on 8 vCPUs (AMD EPYC, Intel Xeon).", "single points in HSE06, DD-PBE0, HISS, with the search for lower states, in our DFT code, 8 runs (181 atoms): 38 to 117 s each on one H200.", "HSE06 saddle search and single point, in our DFT code, 4 runs (181 atoms): 35 to 56 s each on one H200.", "r²SCAN relaxation and single point, in our DFT code, 4 runs (181 atoms): 268 to 365 s each on 8 vCPUs (AMD EPYC, Intel Xeon).", "HSE06 relaxation and single point, in our DFT code, 4 runs (181 atoms): 21 to 31 s each on one H200.", "the whole cell's rough r²SCAN force constants, by finite differences, in our DFT code, 6 runs (181 atoms): 205 to 305 s each on one H200.", "the whole cell's rough r²SCAN force constants, by finite differences, in our DFT code (181 atoms): 231 s on one H100.", "single points in r²SCAN, HSE06, DD-PBE0, HISS, with the search for lower states, in our DFT code, 2 runs (181 atoms): 42 to 57 s each on one H100."]}